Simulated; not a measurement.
{"formula": "SrTe", "space_group": "Fm-3m", "property": "the band gap in the modified Becke–Johnson potential, a semilocal stand-in for a hybrid", "method": {"name": "the mBJ potential, starting from the crystal as relaxed in r²SCAN+rVV10", "program": "VASP 6.6.1", "run_in": "mBJ", "in_general": "Tran and Blaha's potential (2009) is made for gaps. It is self-consistent on the ground state's structure and magnetic order, without spin–orbit coupling. In our tests against measured gaps, it erred by 0.2 eV without bias for 29 common s–p semiconductors, where r²SCAN was 0.55 too low. mBJ averaged 0.7 too low for wide-gap insulators, 0.4 for empty d shells and 1.3 for copper(I). Open d shells can be far off. VASP gives the potential and its levels, and our own scripts find the band edges.", "caveats": ["The authors of mBJ fitted its two parameters to the measured band gaps of 23 solids, and this crystal may have been among them."]}, "structure": {"cell": {"a": 6.666}, "sites": [["Sr", "4a", 0, 0, 0], ["Te", "4b", 0.5, 0.5, 0.5]], "relaxed_in": "r²SCAN+rVV10", "starting_structure": "a calculated one from the Materials Project"}, "values": {"band_gap_in_mBJ_in_eV": 2.39, "excess_of_the_least_direct_gap_over_the_band_gap_in_mBJ_in_eV": 0.67}, "notes_on_the_results": {"notes": ["Band gap in mBJ, by VASP, on the structure that r²SCAN+rVV10 gave: 2.39 eV, indirect, from Γ to X. The least direct gap is 3.06 eV, at X.", "The potential's strength c, which follows from the cell's mean of |∇ρ|/ρ, is 1.21. Becke and Johnson's own potential has c = 1.", "Band gap in r²SCAN+rVV10 itself, by our DFT code in the ground state: 2.08 eV, indirect, from Γ to X."]}, "run_times": {"this_calculation": ["VASP, mBJ ground state and band-edge search (2 atoms, 5×5×5 k-mesh): 42 s on 16 vCPUs (AMD EPYC)."]}}